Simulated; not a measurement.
{"formula": "BaCu4Se3", "space_group": "Cmcm", "property": "refractive index and optical absorption", "method": {"name": "r²SCAN by independent particles, moved to HSE06's gap, without excitons, local fields, phonons or spin–orbit coupling", "program": "dft", "known_error": "In our tests on 54 crystals with direct gaps over 1.2 eV, it missed the refractive index measured below the gap by 3% on average, while Abbe numbers were about a quarter too high, and absorption near the edge was often only half the measured."}, "notes": ["The onsets share the error of HSE06's gap. In our tests on 80 compounds of Cu or Ag, HSE06 missed the measured gap by 0.35 eV on average, and was usually too narrow.", "The remaining notes are on the crystal's structure and ground state.", "r²SCAN puts Cu's and Ag's filled d levels too high, so such a compound's gap is typically 0.6 to 1.1 eV too narrow, and can close."], "caution": "Some of these results are doubtful; see the notes after them.", "values": {"refractive_index_at_long_wavelengths": 3.11, "electronic_permittivity": 9.65, "refractive_index_at_589_nm": 3.46, "refractive_index_at_589_nm_by_polarisation": {"along a": 3.66, "along b": 3.35, "along c": 3.37}, "birefringence_at_long_wavelengths": 0.315, "birefringence_at_589_nm": 0.318, "abbe_number": null, "onset_of_direct_absorption_at_1_per_μm_eV": 1.2, "onset_above_band_gap_eV": 0.51, "onset_of_direct_absorption_at_10_per_μm_eV": 2.21, "direct_absorption_at_589_nm_per_μm": 8.3, "efficiency_of_an_ideal_solar_cell_0.5_μm_thick_by_direct_absorption_percent": 16.6}, "structure": {"cell": {"a": 4.099, "b": 15.113, "c": 10.338}, "sites": [["Ba", "4c", 0, 0.2416, 0.25], ["Cu", "8f", 0, 0.0008, 0.1237], ["Cu", "8f", 0, 0.4162, 0.5114], ["Se", "4c", 0, 0.5586, 0.25], ["Se", "8f", 0, 0.1515, 0.5525]], "relaxed_in": "r²SCAN", "starting_structure": "a guess, made by putting other elements into another crystal's structure, and relaxing or resizing it with learned potentials"}, "ground_state": {"method": "r²SCAN", "program": "dft", "energy_above_hull_meV_per_atom": 9, "magnetic_order": "none"}, "notes_on_the_results": {"notes": ["Every transition is moved up by 0.55 eV, which makes the least direct gap 0.88 eV, as in HSE06. The band gap in HSE06 is 0.69 eV, and without phonons nothing is absorbed between the two.", "The transition across r²SCAN's least direct gap, at Γ, is weak: its Kane energy 2|p|²/m is 0.15 eV, as a mean over polarisations (0.46 along a, 0.00 along b and 0.00 along c). The first transition at that point whose mean Kane energy is 1 eV or more lies 0.79 eV higher.", "Direct absorption that is under 1 per μm, but can still matter in a thick piece, begins at the least direct gap of 0.88 eV.", "Some polarisation reaches 1 per μm at 0.93 eV, and at 1.49 eV all of them do, a spread of 0.56 eV. By axis, it is first reached at 0.93 eV along a, 1.49 eV along b and 1.18 eV along c. In between, the strongest absorption falls back to 0.95 per μm, at 1.17 eV.", "Up to 8 eV, the mean ε₂, smoothed by 0.1 eV, has peaks of 9.9 at 3.0 eV and 9.6 at 4.7 eV.", "Light of 589 nm lies above the direct gap, so the index there is the real part of a complex one, which we haven't tested and which can change fast with the wavelength. The mean index rises by 0.3834 from 656 to 486 nm, for an Abbe number of 6.4, which doesn't count, since the crystal absorbs at or near those wavelengths.", "Sunlight (AM1.5G) offers 61.0 mA/cm² above the band gap of 0.69 eV, of which a film 500 nm thick on a mirror, with no reflection at its front, absorbs 44.6 by direct transitions. With only the radiative loss of a perfect absorber with that gap, a film's efficiency would be 16.6%. That is as uncertain as the absorption near the edge.", "The shift exceeds the gap that it corrects, so the strength of the absorption near the edge is uncertain."]}, "run_times": {"this_property": ["HSE06 single point with band energies, 2 runs (16 atoms, 81 k-points): 96 s (bands at 5 k-points) and 2.6 min (bands at 4 k-points) on 16 vCPUs (Intel Xeon).", "HSE06 single point (16 atoms, 81 k-points): 92 s on 16 vCPUs (Intel Xeon).", "r²SCAN single point with independent-particle optics (16 atoms, 270 k-points, 206 bands, k·p interpolation between the k-points): 1.8 min on 16 vCPUs (Intel Xeon).", "r²SCAN single point with independent-particle optics (16 atoms, 270 k-points, 1 k-point for the optics, 30 empty bands): 21 s on 16 vCPUs (AMD EPYC).", "Together these used 2.1 vCPU-hours."]}}